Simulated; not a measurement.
{"formula": "Mg4In3Sn", "space_group": "Pmma", "property": "electric field gradients and quadrupole couplings", "method": {"name": "r²SCAN", "program": "dft", "known_error": "In our tests on 74 crystals, 83 quadrupole couplings of various elements lay typically 10% from the measured ones, and within 25% four times in five, though small ones can be far off."}, "notes": ["The gradients are for atoms at rest. Vzz is the tensor's principal value of largest size. A coupling is the size of eQVzz/h, for the isotope's tabulated quadrupole moment Q (Stone, IAEA, INDC(NDS)-0833, 2021). A site's number counts its element's sites in the structure's order.", "Spin–orbit coupling is left out, which can move the gradients at and beside In and Sn. In our tests it moved some heavy elements' by next to nothing, and Bi's in Bi₂Se₃ by over half."], "caution": "Some of these results are doubtful; see the notes after them.", "structure": {"cell": {"a": 10.477, "b": 6.547, "c": 5.358}, "sites": [["Mg", "4g", 0, 0.249, 0], ["Mg", "4k", 0.25, 0.2496, 0.3645], ["In", "2c", 0, 0, 0.5], ["In", "2e", 0.25, 0, 0.8691], ["In", "2f", 0.25, 0.5, 0.8719], ["Sn", "2d", 0, 0.5, 0.5]], "relaxed_in": "r²SCAN", "starting_structure": "a calculated one from the Alexandria database"}, "values": {"sites": {"Mg1": {"Vzz_1e21_V_per_m2": 0.1, "asymmetry": 0.56, "isotope": "25Mg", "quadrupole_coupling_size_MHz": 0.489, "highest_NQR_line_MHz": 0.139}, "Mg2": {"Vzz_1e21_V_per_m2": 0.16, "asymmetry": 0.14, "isotope": "25Mg", "quadrupole_coupling_size_MHz": 0.777, "highest_NQR_line_MHz": 0.232}, "In1": {"Vzz_1e21_V_per_m2": -6.1, "asymmetry": 0.24, "Vzz_axis": "at 42° to its shortest bond (to Mg)", "isotope": "115In", "quadrupole_coupling_size_MHz": 114, "highest_NQR_line_MHz": 18.9}, "In2": {"Vzz_1e21_V_per_m2": 2.99, "asymmetry": 0.46, "Vzz_axis": "along b (towards a neighbouring In)", "isotope": "115In", "quadrupole_coupling_size_MHz": 55.7, "highest_NQR_line_MHz": 9.13}, "In3": {"Vzz_1e21_V_per_m2": 2.7, "asymmetry": 0.9, "Vzz_axis": "along b (towards a neighbouring In)", "isotope": "115In", "quadrupole_coupling_size_MHz": 50.4, "highest_NQR_line_MHz": 7.82}, "Sn": {"Vzz_1e21_V_per_m2": -7.33, "asymmetry": 0.79}}}, "ground_state": {"method": "r²SCAN", "program": "dft", "energy_above_hull_meV_per_atom": 61, "magnetic_order": "none"}, "notes_on_the_results": {"notes": ["At In2, a coarser mesh of k-points changes the gradient by 18%.", "At In3, a coarser mesh of k-points changes the gradient by 11%.", "By Löwdin's projections, In1's p orbital along the axis of Vzz holds 1.12 electrons, and the two across it 0.81 each on average; In2's p orbital along the axis of Vzz holds 0.84 electrons, and the two across it 0.97 each on average; In3's p orbital along the axis of Vzz holds 0.84 electrons, and the two across it 0.98 each on average. These counts move charge from anions to cations, so they compare only between sites with like neighbours, and to about 0.03 electron. In our tests such counts followed large changes of a gradient, but not always those of about 10%.", "At Mg1, Mg2 and Sn, a coarser mesh of k-points may change the gradient by up to a quarter, or by 0.04 × 10²¹ V/m² where it is small.", "Where the asymmetry is near 1, Vzz's sign and axis say little."]}, "run_times": {"this_property": ["r²SCAN single point with electric field gradients, 2 runs (16 atoms): 14 s (252 k-points) and 20 s (504 k-points) on 16 vCPUs (AMD EPYC).", "r²SCAN single point (16 atoms, 252 k-points): 14 s on 16 vCPUs (AMD EPYC).", "Together these used 13 vCPU-minutes."]}}